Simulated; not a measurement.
{"step": "Zn(C2H5)* + MoO2Br2* → Zn(C2H5)Br* + MoO2Br*", "face": "Mo(110)", "about": "Part of a network of reactions for the thermal atomic layer deposition of Mo on itself. The slab was cut from the crystal at rev-vdW-DF2's lattice (a = 3.149 Å), and is 6.7 Å thick, with its lowest 50% of atoms held. In rev-vdW-DF2's tests of this slab with Cl, CO and an adatom, a finer k-mesh than the energies' moved an energy of adsorption by up to 0.03 eV (1.5%), a wider cell (where the site was the same) by 0.02 eV (0.8%), and more held layers by 0.02 eV (0.9%), where the percentages are of those energies' mean size. ", "method": "Plane-wave PAW DFT in our DFT code. rev-vdW-DF2 made the structures and vibrations, from starts that learned potentials proposed, and r²SCAN+rVV10, optB88-vdW and RPBE are single points on those structures. optB88-vdW is close kin to rev-vdW-DF2, so their agreement shows little, and RPBE has no dispersion, so it binds large fragments too weakly. A star marks what is adsorbed. Each fragment is alone in its cell on a clean face, where a film that grows is crowded and rough. Energies are electronic, with no zero-point energy unless they say so. The slab is Mo64, with its lowest 32 atoms held, in a cell of 1.12 nm² by 25 Å, with a dipole correction. Its k-mesh is 2×2 shifted for structures and 3×3 for energies, which are extrapolated from a Gaussian smearing of 0.2 eV. Each energy had a search for lower electronic states. rev-vdW-DF2's also tested for a magnet, and the other methods have spin only where it found one. Wavenumbers are with the slab held still, so by the reduced mass the stretch of a bond to one of its atoms is too low, by up to about half where that atom is much the lighter. Reactants and products are each at their lowest found, and apart, from runs that aren't among those timed here. For a metal complex that any cycle doses, a whole silane, H2, O2, O3 and N2O, that is only among the forms in which it lands from the gas. Atoms count as bonded within 1.22 times the sum of their covalent radii plus 0.1 Å, and hollows of different stacking aren't told apart.", "search": "The learned potential PET-MAD began 36 scans and 80 guesses with the bonds half made, and refined the lowest. DFT tried 1 of the lowest paths, and a lower one may exist. Moves between sites and conformers are taken to be faster than the step. One calculator jumped between all these structures, which is the likely cause of any warning on its trajectory's energy.", "known_errors": ["Against 15 barriers of small molecules on Ru, Rh, Ir and NiAl, derived from measurements (three are those of functionals that match molecular beams, one of them RPBE), the mean absolute error was 0.41 eV (46% of the mean size) in rev-vdW-DF2, 0.50 (55%) in r²SCAN+rVV10, 0.35 (39%) in optB88-vdW and 0.16 (18%) in RPBE. On average rev-vdW-DF2 put the 7 from the gas 0.56 eV (77%) too low, the 5 splittings on the surface 0.29 eV (31%) too low and the 3 recombinations 0.28 eV (22%) too high. In rev-vdW-DF2, 29 differences between them of over 0.2 eV (0.87 on average) were 58% off, and 86% had the right sign. So rev-vdW-DF2 missed our pass mark (0.2 eV and 25%, with differences under 50% off and 85% right in sign). RPBE met it. Trends between faces are barely tested. No measured case had a halogen, a precursor or a large ligand, or was on Mo or a silicide.", "In all 26 whole reactions that were checked against tabulated enthalpies (of metal halides, carbonyls and RuO₄), all four methods put the way from the gaseous precursor to the film too far uphill, by a mean 1.6 to 1.9 eV a molecule (47% to 57% of the mean size). Their spread doesn't show this error, and how it's shared among the steps is unknown.", "A random 162 steps were searched again on PET-MAD alone, about three times as hard and from another seed. In rev-vdW-DF2 its top was over 0.1 eV lower (about 14% of a typical barrier) in 24, and that much higher in 11. Only 10 of the lower ones were converged saddles that lead to the products, and those were at most 0.5 eV lower.", "As a test of the program alone, VASP made r²SCAN+rVV10 single points on the same structures for 1099 steps of smaller fragments without spin. Its barriers differed from our DFT code's by a mean 0.004 eV (0.6% of their mean size), and by at most 0.03."], "outcome": "On the lowest proposed path DFT couldn't converge this step's saddle, so the barrier is only an estimate, which may be too high or too low. The top is no stationary point: DFT relaxed it with its reacting coordinates held where PET-MAD's path was highest, and with springs on any other bond within the adsorbate that was about to part. Its distances from the slab were held too, as a first relaxation slid away from that point or was otherwise unsound. ", "in_rev-vdW-DF2": {"apart": {"Zn(C2H5)*": "Zn to 3 Mo", "MoO2Br2*": "Mo to 4 Mo; Br to 3 Mo; Br to 2 Mo; O to 2 Mo; O to 3 Mo", "MoO2Br*": "Mo to 4 Mo; Br to 1 Mo; O to 3 Mo (×2)"}, "at_the_top": {"bonds_to_the_slab_Å": {"Zn1–Mo(s)": [2.67, 2.85, 3.01], "Mo9–Mo(s)": [2.56, 2.74, 2.83, 3.09], "Br10–Mo(s)": [2.69], "Br11–Mo(s)": [2.67, 2.76], "O12–Mo(s)": [2.0], "O13–Mo(s)": [1.99]}, "own_bonds_Å": {"Zn1–C2": 1.98, "C2–C5": 1.53, "Mo9–Br10": 2.56, "Zn1–Br11": 2.32, "Mo9–O12": 1.84, "Mo9–O13": 1.85}, "bader_charge_e": -1.58, "bader_charges_e": {"Zn1": 0.41, "C2": -0.26, "C5": 0.04, "Mo9": 1.21, "Br10": -0.51, "Br11": -0.49, "O12": -0.93, "O13": -0.98}, "work_function_eV": {"clean": 4.84, "with_it": 4.72}, "d_band_centre_of_the_bonded_atoms_when_clean_eV": -0.21, "largest_move_of_a_slab_atom_Å": 0.25, "wavenumbers_cm-1": "76i 18 25 52 58 69 71 85 104 114 117 129 168 183 212 225 232 253 259 378 432 490 607 648 681 899 932 997 1129 1210 1364 1401 1438 1445 2910 2924 2953 2969 3004", "structure_Å": "Zn1 0.00 0.00 2.30; C2 0.63 -0.66 4.06; H3 0.06 -1.59 4.23; H4 0.29 0.07 4.81; C5 2.13 -0.91 4.16; H6 2.48 -1.64 3.41; H7 2.40 -1.31 5.16; H8 2.71 0.01 4.01; Mo9 -5.07 -0.68 2.12; Br10 -2.87 -1.78 2.82; Br11 -1.35 1.88 2.33; O12 -6.07 -2.23 2.09; O13 -6.41 0.61 2.20; Mo(s) -0.30 -1.95 0.03; Mo(s) -1.20 0.61 -0.01; Mo(s) 1.56 0.58 -0.01; Mo(s) -5.80 -2.07 0.11; Mo(s) -6.69 0.68 0.23; Mo(s) -3.05 -1.93 0.15; Mo(s) -3.98 0.57 -0.06; Mo(s) -2.21 3.18 0.05"}}, "notes": ["Zn(C2H5)Br* has no energy, as it relaxed to Zn(C2H5)* + Br*."], "run_times": ["a search for a fragment's poses with the learned potential PET-MAD (72 atoms): 398 s on 16 vCPUs (AMD EPYC).", "a search for a step's saddles with the learned potential PET-MAD (77 atoms): 874 s on 16 vCPUs (Intel Xeon).", "rev-vdW-DF2 search for a saddle and its ends in our DFT code, with the learned potential PET-MAD choosing the steps (77 atoms): 477 s on 16 vCPUs (AMD EPYC).", "rev-vdW-DF2 relaxation of a slab in our DFT code (64 atoms): 29 s on 16 vCPUs (AMD EPYC).", "rev-vdW-DF2 single point on a slab in our DFT code, with a search for lower electronic states, 3 runs (64 to 77 atoms): 20 to 316 s each on 16 vCPUs (AMD EPYC).", "r²SCAN+rVV10 single point on a slab in our DFT code, with a search for lower electronic states, 2 runs (64 to 77 atoms): 166 to 303 s each on 16 vCPUs (AMD EPYC, Intel Xeon).", "optB88-vdW single point on a slab in our DFT code, with a search for lower electronic states, 2 runs (64 to 77 atoms): 41 to 82 s each on 16 vCPUs (AMD EPYC).", "RPBE single point on a slab in our DFT code, with a search for lower electronic states, 2 runs (64 to 77 atoms): 45 to 53 s each on 16 vCPUs (AMD EPYC).", "rev-vdW-DF2 relaxation of a held top in our DFT code, with the learned potential PET-MAD choosing the steps (77 atoms): 202 s on 16 vCPUs (Intel Xeon).", "rev-vdW-DF2 force constants of an adsorbate by finite differences in our DFT code, 3 runs (77 atoms): 439 to 549 s each on 16 vCPUs (AMD EPYC)."]}